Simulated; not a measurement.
{"material": "Cmcm HfTe₅(010) on Pm-3m YMg(100)", "family": "joints between two conductors", "design": {"substrate": "YMg", "film": "HfTe5", "fit": 1}, "method": "One abrupt interface between two stoichiometric slabs in vacuum, at 0 K, with the film strained to the substrate. Indices are on the axes of each space group's standard setting. Each crystal was relaxed beforehand in r²SCAN+rVV10 in VASP. The learned potential PET-MAD ranked its faces and endings, and with D3 chose the arrangement, and but for magnetic metals and some other magnets set the film's thinning and inner displacements and each slab's far face, which DFT holds as they are. r²SCAN+rVV10 in our DFT code (PAW, 480 eV, dipole correction) relaxed up to 6 Å on each side of the interface, and the same atoms of each slab alone, for up to three pairs of endings. The values are those of the pair with the highest work of separation less the cost of its two cuts, which is the potential's less what the bare slabs gain in DFT.", "check_against_measurements": {"summary": "The works were compared with published values for 30 pairs. The 6 pairs of solid elements, whose values rest on estimated surface energies, were 0.27 J/m² off (root mean square), but the 24 of a metal on a carbide, nitride or boride, mostly measured as liquid drops and then raised by 28% (the median by which the solid metals' calculated surface energies exceed their liquids' measured surface tensions), were 1.3 J/m² too high on average, and their differences hardly beat predicting none (1.15 against 1.26 J/m²). The work functions of 41 faces, nearly all of elements, were 0.31 eV off, and 0.11 eV too low on average. Works between other compounds, and the distance, are unchecked. About a fifth of the library was added after this comparison: most of its magnets, ordered alloys and semimetals, every crystal of over 24 atoms, and those with Pr, Nd or a noble gas.", "properties": {"work of separation": {"bar": "missed, with an error in a change of 1.18 J/m², against a bar of 0.45 and 1.44 for predicting no change", "least_change_taken_as_resolved": "1.45 J/m²"}, "contact potential": {"bar": "missed, with an error in a change of 0.41 eV, against a bar of 0.30 and 0.82 for predicting no change", "least_change_taken_as_resolved": "0.45 eV"}}}, "warnings": ["Nothing tests how far the two crystals would react in time, or whether this interface could be grown. Other faces, endings or oxygen contents can give very different values."], "caution": "Some of these results are doubtful; see the notes after them.", "substrate": {"formula": "YMg", "space_group": "Pm-3m", "lattice_lengths_A": [3.802, 3.802, 3.802], "face": "(100)", "cells_in_the_ending": 1, "outer_planes_before_relaxing": "Mg, Y at 1.9 Å", "on_the_relaxed_bare_face": "each element's outermost atom lies at a depth of 0.0 Å for Mg and 2.0 Å for Y", "bare_work_function_eV": 3.58}, "film": {"formula": "HfTe5", "space_group": "Cmcm", "lattice_lengths_A": [3.994, 14.745, 13.71], "face": "(010)", "cells_in_the_ending": 1, "outer_planes_before_relaxing": "Te₂, HfTe at 1.5 Å, Te₂ at 2.1 Å", "on_the_relaxed_bare_face": "each element's outermost atom lies at a depth of 0.0 Å for Te and 1.7 Å for Hf", "note": "The lattice lengths are the unstrained crystal's, and the bare levels the strained film's.", "bare_work_function_eV": 4.45}, "fit": "3 cells of HfTe₅(010) on 11 of YMg(100), with [100] along [013], in 159.0 Å² and 160 atoms; the film is strained by +0.8% and −4.0% in the plane and +0.9% along its normal", "values": {"work_of_separation_J_per_m2": 1.26, "shortest_distance_across_A": 2.65, "contact_potential_eV": 0.87}, "standard_errors": {}, "definitions": {"work_of_separation_J_per_m2": "The energy to part the interface into two relaxed slabs, with the film still strained.", "shortest_distance_across_A": "The shortest distance between an atom of the substrate and one of the film.", "contact_potential_eV": "The film's work function less the substrate's, on the bare faces that join."}, "search": ["the learned potential PET-MAD, with D3's dispersion, relaxed 32 placings of 2 pairs of endings, and has a work of separation of 1.24 J/m² for this one", "YMg ends, before relaxing and in one cell of its face, in Mg, Y at 1.9 Å", "HfTe₅ ends, before relaxing and in one cell of its face, in Te₂, HfTe at 1.5 Å, Te₂ at 2.1 Å"], "other_endings": [], "bonding": "shortest distance across 2.65 Å (Te–Mg, the film's atom first); contacts within 1.17 times their covalent radii and 0.7 Å of both atoms' shortest: Te–Mg 17.0 per nm² at 2.65–3.26 Å, Te–Y 5.0 per nm² at 2.92–3.42 Å", "structure": {"cell_A": [[3.802, 11.407, 0.0], [-11.407, 7.605, 0.0], [0.0, 0.0, 40.32]], "symbols": "Y Mg Y Mg Y Mg Y Mg Y Mg Y Mg Y Mg Y Mg Y Mg Y Mg Y Mg Y Mg Y Mg Y Mg Y Mg Y Mg Y Mg Y Mg Y Mg Y Mg Y Mg Y Mg Y Mg Y Mg Y Mg Y Mg Y Mg Y Mg Y Mg Y Mg Y Mg Y Mg Y Mg Y Mg Y Mg Y Mg Y Mg Y Mg Y Mg Y Mg Y Mg Y Mg Y Mg Y Mg Te Te Te Hf Te Te Te Te Hf Te Te Te Te Te Te Hf Te Te Te Te Hf Te Te Te Te Te Te Hf Te Te Te Te Hf Te Te Te Te Te Te Hf Te Te Te Te Hf Te Te Te Te Te Te Hf Te Te Te Te Hf Te Te Te Te Te Te Hf Te Te Te Te Hf Te Te Te", "substrate_atoms": 88, "positions_from_the_learned_potential_A": [[-7.61, 7.61, 6.58], [-5.7, 9.51, 8.41], [-7.61, 7.61, 10.31], [-5.7, 9.51, 12.2], [-7.6, 7.6, 14.1], [-5.65, 9.43, 16.19], [-7.96, 7.49, 17.76], [-5.71, 8.87, 19.27], [-7.61, 11.41, 6.58], [-5.7, 13.31, 8.41], [-7.61, 11.41, 10.31], [-5.7, 13.31, 12.2], [-7.6, 11.41, 14.1], [-5.76, 13.18, 15.98], [-7.63, 11.46, 18.04], [-6.9, 13.78, 20.55], [-7.61, 15.21, 6.58], [-5.7, 17.11, 8.41], [-7.61, 15.21, 10.31], [-5.7, 17.11, 12.2], [-7.6, 15.21, 14.1], [-5.88, 17.17, 15.83], [-7.73, 15.24, 17.7], [-6.02, 17.08, 20.18], [-3.81, 3.8, 6.58], [-1.9, 5.71, 8.41], [-3.81, 3.81, 10.31], [-1.9, 5.7, 12.2], [-3.8, 3.8, 14.1], [-1.8, 5.64, 15.82], [-3.39, 3.83, 17.88], [-1.5, 5.64, 20.09], [-3.81, 7.61, 6.58], [-1.9, 9.51, 8.41], [-3.81, 7.61, 10.31], [-1.9, 9.51, 12.2], [-3.8, 7.6, 14.1], [-1.88, 9.7, 16.02], [-3.27, 7.57, 17.81], [-0.9, 8.82, 20.45], [-3.81, 11.41, 6.58], [-1.9, 13.31, 8.41], [-3.81, 11.41, 10.31], [-1.9, 13.31, 12.2], [-3.8, 11.41, 14.1], [-1.88, 13.31, 16.2], [-3.9, 11.5, 18.26], [-1.87, 13.79, 19.29], [-3.81, 15.21, 6.58], [-5.7, 5.71, 8.41], [-3.81, 15.21, 10.31], [-5.7, 5.7, 12.2], [-3.8, 15.21, 14.1], [-5.62, 5.72, 16.14], [-4.18, 15.26, 17.66], [-5.59, 5.67, 19.14], [-0.0, 0.0, 6.58], [-9.51, 9.51, 8.41], [3.8, 11.41, 10.31], [-9.51, 9.51, 12.2], [0.0, 0.0, 14.1], [-9.53, 9.54, 15.92], [-0.09, 0.09, 18.07], [-9.28, 9.41, 20.28], [-0.0, 3.8, 6.58], [1.9, 5.71, 8.41], [-0.0, 3.81, 10.31], [1.9, 5.7, 12.2], [-0.0, 3.8, 14.1], [-9.48, 13.2, 15.89], [0.09, 3.78, 17.9], [1.66, 5.96, 19.84], [-0.0, 7.61, 6.58], [1.9, 9.51, 8.41], [-0.0, 7.61, 10.31], [1.9, 9.51, 12.2], [-0.0, 7.6, 14.1], [1.92, 9.67, 15.94], [0.13, 7.6, 17.64], [2.05, 9.29, 19.9], [-0.0, 11.41, 6.58], [-1.9, 1.9, 8.41], [-0.0, 11.41, 10.31], [-1.9, 1.9, 12.2], [-0.0, 11.41, 14.1], [-1.89, 1.81, 15.96], [-0.01, 11.3, 18.18], [-1.82, 2.17, 20.26], [1.73, 10.58, 33.72], [-7.05, 17.34, 33.74], [-5.2, 6.34, 32.33], [-0.12, 0.65, 32.07], [-4.38, 16.53, 31.68], [-3.46, 3.78, 31.67], [-9.18, 7.57, 30.45], [1.34, 12.74, 30.45], [-5.83, 4.44, 30.1], [3.04, 10.15, 29.83], [-1.35, 13.54, 28.43], [-3.98, 14.36, 28.44], [-1.45, 1.06, 26.29], [-10.23, 7.84, 26.31], [-5.69, 4.37, 24.96], [3.07, 10.14, 24.66], [-4.77, 14.67, 24.48], [-0.22, 13.12, 24.21], [-5.93, 17.01, 23.23], [0.82, 10.77, 22.95], [-2.56, 13.92, 22.83], [2.62, 8.17, 22.47], [-4.43, 4.07, 21.14], [-4.28, 14.63, 20.6], [-0.81, 2.97, 33.72], [-9.59, 9.73, 33.74], [-3.93, 10.15, 32.33], [1.15, 4.45, 32.07], [-6.92, 8.92, 31.68], [-2.19, 7.58, 31.67], [-7.92, 11.37, 30.45], [-1.19, 5.13, 30.45], [-4.56, 8.25, 30.1], [0.5, 2.55, 29.83], [-3.88, 5.93, 28.43], [-6.51, 6.75, 28.44], [-0.18, 4.86, 26.29], [-8.96, 11.64, 26.31], [-4.44, 8.22, 24.88], [0.55, 2.54, 24.67], [-7.46, 7.08, 24.48], [-2.89, 5.6, 24.25], [-8.49, 9.47, 23.21], [-1.7, 3.21, 23.05], [-5.28, 6.32, 22.83], [-0.0, 0.55, 22.13], [-3.6, 7.83, 20.95], [-7.32, 7.07, 20.77], [0.46, 6.78, 33.72], [-8.32, 13.53, 33.74], [-2.67, 13.95, 32.33], [2.41, 8.25, 32.07], [-5.65, 12.72, 31.68], [-0.92, 11.39, 31.67], [-6.65, 15.18, 30.45], [0.08, 8.94, 30.45], [-3.29, 12.05, 30.1], [1.77, 6.35, 29.83], [-2.61, 9.73, 28.43], [-5.24, 10.56, 28.44], [1.09, 8.67, 26.29], [-7.69, 15.44, 26.31], [-3.15, 11.98, 24.91], [1.78, 6.34, 24.65], [-6.1, 10.84, 24.48], [-1.58, 9.39, 24.14], [-7.16, 13.24, 23.35], [-0.5, 6.98, 22.9], [-3.97, 10.18, 22.71], [1.33, 4.38, 22.37], [-2.05, 11.52, 20.9], [-5.94, 11.13, 20.68]], "relaxed_positions_A": [[-7.61, 7.61, 6.58], [-5.7, 9.51, 8.41], [-7.61, 7.61, 10.31], [-5.7, 9.51, 12.2], [-7.6, 7.6, 14.1], [-5.65, 9.49, 16.18], [-7.82, 7.45, 17.75], [-5.74, 8.94, 19.4], [-7.61, 11.41, 6.58], [-5.7, 13.31, 8.41], [-7.61, 11.41, 10.31], [-5.7, 13.31, 12.2], [-7.6, 11.41, 14.1], [-5.7, 13.16, 15.98], [-7.6, 11.47, 18.05], [-6.92, 13.86, 20.59], [-7.61, 15.21, 6.58], [-5.7, 17.11, 8.41], [-7.61, 15.21, 10.31], [-5.7, 17.11, 12.2], [-7.6, 15.21, 14.1], [-5.78, 17.11, 15.82], [-7.66, 15.09, 17.64], [-6.01, 16.98, 20.15], [-3.81, 3.8, 6.58], [-1.9, 5.71, 8.41], [-3.81, 3.81, 10.31], [-1.9, 5.7, 12.2], [-3.8, 3.8, 14.1], [-1.83, 5.71, 15.84], [-3.52, 3.92, 17.8], [-1.6, 5.61, 19.94], [-3.81, 7.61, 6.58], [-1.9, 9.51, 8.41], [-3.81, 7.61, 10.31], [-1.9, 9.51, 12.2], [-3.8, 7.6, 14.1], [-1.87, 9.71, 16.05], [-3.38, 7.65, 17.82], [-0.82, 8.76, 20.62], [-3.81, 11.41, 6.58], [-1.9, 13.31, 8.41], [-3.81, 11.41, 10.31], [-1.9, 13.31, 12.2], [-3.8, 11.41, 14.1], [-1.86, 13.24, 16.19], [-3.89, 11.56, 18.38], [-1.72, 13.78, 19.49], [-3.81, 15.21, 6.58], [-5.7, 5.71, 8.41], [-3.81, 15.21, 10.31], [-5.7, 5.7, 12.2], [-3.8, 15.21, 14.1], [-5.64, 5.73, 16.09], [-4.06, 15.2, 17.71], [-5.56, 5.73, 19.27], [-0.0, 0.0, 6.58], [-9.51, 9.51, 8.41], [3.8, 11.41, 10.31], [-9.51, 9.51, 12.2], [0.0, 0.0, 14.1], [-9.49, 9.52, 15.95], [-0.03, -0.09, 17.76], [-9.46, 9.66, 20.18], [-0.0, 3.8, 6.58], [1.9, 5.71, 8.41], [-0.0, 3.81, 10.31], [1.9, 5.7, 12.2], [0.0, 3.8, 14.1], [-9.5, 13.22, 15.87], [0.02, 3.83, 17.75], [1.61, 5.7, 19.86], [-0.0, 7.61, 6.58], [1.9, 9.51, 8.41], [-0.0, 7.61, 10.31], [1.9, 9.51, 12.2], [0.0, 7.6, 14.1], [1.87, 9.57, 15.93], [0.11, 7.6, 17.7], [2.14, 9.01, 19.91], [-0.0, 11.41, 6.58], [-1.9, 1.9, 8.41], [-0.0, 11.41, 10.31], [-1.9, 1.9, 12.2], [0.0, 11.41, 14.1], [-1.95, 1.82, 15.98], [0.02, 11.24, 18.31], [-1.95, 2.46, 20.18], [1.72, 10.66, 33.95], [-7.06, 17.42, 33.97], [-5.21, 6.43, 32.56], [-0.13, 0.73, 32.29], [-4.39, 16.61, 31.91], [-3.47, 3.86, 31.9], [-9.2, 7.66, 30.68], [1.33, 12.82, 30.68], [-5.84, 4.53, 30.33], [3.03, 10.24, 30.06], [-1.36, 13.62, 28.66], [-3.99, 14.44, 28.66], [-1.46, 1.14, 26.52], [-10.24, 7.92, 26.54], [-5.76, 4.56, 25.09], [3.03, 10.19, 24.97], [-4.79, 14.73, 24.55], [-0.2, 13.28, 24.38], [-6.17, 17.25, 23.24], [0.93, 10.94, 23.22], [-2.55, 14.04, 22.95], [2.51, 8.34, 22.71], [-4.39, 4.2, 21.3], [-4.21, 14.62, 20.66], [-0.82, 3.06, 33.95], [-9.6, 9.81, 33.97], [-3.95, 10.23, 32.56], [1.13, 4.53, 32.29], [-6.93, 9.0, 31.91], [-2.2, 7.67, 31.9], [-7.93, 11.46, 30.68], [-1.2, 5.22, 30.68], [-4.57, 8.33, 30.33], [0.49, 2.63, 30.06], [-3.89, 6.01, 28.66], [-6.52, 6.84, 28.66], [-0.19, 4.95, 26.52], [-8.97, 11.72, 26.54], [-4.49, 8.29, 25.06], [0.5, 2.65, 24.94], [-7.62, 7.19, 24.45], [-2.98, 5.68, 24.43], [-8.94, 9.45, 23.1], [-1.59, 2.98, 23.1], [-5.32, 6.48, 22.95], [-0.35, 0.18, 20.65], [-3.62, 7.92, 21.03], [-7.41, 7.13, 20.79], [0.45, 6.86, 33.95], [-8.33, 13.62, 33.97], [-2.68, 14.03, 32.56], [2.4, 8.34, 32.29], [-5.66, 12.81, 31.91], [-0.94, 11.47, 31.9], [-6.66, 15.26, 30.68], [0.06, 9.02, 30.68], [-3.3, 12.13, 30.33], [1.76, 6.44, 30.06], [-2.63, 9.82, 28.66], [-5.26, 10.64, 28.66], [1.08, 8.75, 26.52], [-7.7, 15.53, 26.54], [-3.23, 12.17, 25.02], [1.76, 6.44, 24.86], [-6.17, 10.8, 24.56], [-1.68, 9.55, 24.39], [-7.22, 13.3, 23.44], [-0.58, 7.11, 23.17], [-4.01, 10.25, 22.87], [1.17, 4.57, 22.63], [-1.99, 11.52, 21.06], [-5.96, 11.19, 20.78]], "largest_force_eV_per_A": 0.055}, "notes_on_the_results": {"warnings": ["HfTe₅ has few states at its Fermi level, which its faces, strain or doping can therefore move, and it's calculated without spin–orbit coupling.", "The joined cell has rearranged, moving an atom of Mg in YMg by 1.6 Å and an atom of Te in HfTe₅ by 2.2 Å, and another search could end elsewhere.", "The crystals have begun to react or mix, and the values include that. These atoms have lost at least half of their shortest bonds to their own crystal, and are bonded to the other: 2 Te of HfTe₅ (from Hf to Mg) and 2 Te of HfTe₅ (from Te to Mg)."]}, "run_times": ["structure search with the learned potential PET-MAD and D3 (160 atoms): 297 s on 16 vCPUs (Intel Xeon).", "r²SCAN+rVV10 relaxation of a slab in our DFT code, 3 runs (72 to 160 atoms): 140 to 1,338 s each on 16 vCPUs (Intel Xeon).", "r²SCAN+rVV10 single point of a slab in our DFT code (160 atoms): 920 s on 60 vCPUs (Intel Xeon).", "r²SCAN+rVV10 single point of a slab in our DFT code, 2 runs (72 to 88 atoms): 345 to 355 s each on 16 vCPUs (Intel Xeon)."]}